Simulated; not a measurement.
{"material": "amorphous Dy₀.₈Hf₀.₂O₁.₆ on 4H-SiC", "family": "amorphous insulators on GaN and silicon carbide", "design": {"channel": "4H-SiC", "host": "Dy", "guest": "Hf", "share": 0.2, "nitrogen": 0}, "what": "one periodic stack of partly crystallised Dy₀.₈Hf₀.₂O₁.₆ and 4H-SiC(0001), with two interfaces", "formula": "Dy28Hf7C120H24O68Si120", "method": "Quenched from the melt with the learned potential PET-MAD, and partly relaxed in r²SCAN (our DFT code) with the channel's inner planes held. The barriers use this stack's line-up, HSE06 edges for the channel, and dielectric-dependent PBE0 edges for the vibrating glass. The channel is two mirrored halves, whose backs are capped with hydrogen and face each other across a gap.", "check_against_measurements": {"summary": "Barriers for holes were compared with 18 photoemission values from three groups, mostly of simple oxides on GaN. A change of insulator within one group's values was 0.63 eV off, against 1.03 eV for predicting no change, but among the metal oxides alone it was hardly better than predicting no change. Barriers for electrons failed the same check (1.6 eV off, no better than no change), and oxynitrides, the interface's own dipole and the other properties are unchecked.", "properties": {"barrier for holes": {"bar": "missed, with an error in a change of 0.63 eV, where 0.5 was allowed and predicting no change gives 1.03", "least_change_taken_as_resolved": "0.65 eV"}}, "failed": {"barrier for electrons": "an error in a change of 1.63 eV, against a bar of 0.50 and 1.60 for predicting no change"}}, "known_limit": "Against 12 measured cases on GaN and SiC, ten of this method's conduction edges were within about 0.8 eV, as often high as low. MgO's was about 3 eV too low, and that of an oxide of Al and Ti 1.5 eV too high. So a change in the barrier for electrons between insulators was no better than predicting none. Where our DFT code holds a lanthanide's 4f shell in the core, it uses pslibrary's PAW files with an added f projector. That projector was set by agreement with VASP, so a repeat in VASP isn't wholly independent.", "caveats": ["The learned potential treated Dy as Y. DFT has Dy with its 4f shell in the core, so the edges leave out any 4f levels.", "By our own rule, a cell is partly crystallised if its cations' strongest Bragg peak is over half a perfect crystal's. Glassy ones have 0.15 to 0.4 of it, and some lie between.", "The hybrid's gaps of these glasses can miss those of real films by about 2 eV either way. Silica's is 9.9 eV against a measured 8.9 (Afanas'ev and Stesmans, 2000), and MgO's barriers on GaN are 2.3 eV for holes and 0.1 for electrons, against a measured 1.2 and 2.8 (Supardan and colleagues, 2019)."], "caution": "Some of these results are doubtful; see the notes after them.", "quench_ps": 13.8, "partly_crystallised": true, "strongest_bragg_peak_of_the_cations": 0.589, "barriers_ev": {"electrons": 0.107, "holes": 2.27}, "r2scan_gap_at_one_k_point_ev": 2.342, "largest_force_left_ev_angstrom": 0.127, "structure_from_learned_potential": {"lattice_angstrom": [[9.228, 5.328, 0.0], [-9.228, 5.328, 0.0], [0.0, 0.0, 44.902]], "sites_fractional": [["Si", 0.005, 0.5061, 0.6099], ["Si", 0.1638, 0.8325, 0.6109], ["Si", 0.9957, 0.9987, 0.611], ["Si", 0.1675, 0.3347, 0.612], ["Si", 0.3368, 0.6754, 0.6088], ["Si", 0.3262, 0.1623, 0.6111], ["Si", 0.4958, 0.499, 0.6091], ["Si", 0.6639, 0.8364, 0.6101], ["Si", 0.5029, 0.0054, 0.6119], ["Si", 0.6755, 0.3374, 0.6102], ["Si", 0.8231, 0.6645, 0.6095], ["Si", 0.8369, 0.1742, 0.6113], ["C", 0.1675, 0.6705, 0.5955], ["C", 0.3325, 0.0, 0.5974], ["C", 0.1634, 0.1666, 0.597], ["C", 0.331, 0.5013, 0.5964], ["C", 0.5027, 0.8409, 0.5956], ["C", 0.5002, 0.3311, 0.5979], ["C", 0.6607, 0.6678, 0.5954], ["C", 0.8326, 0.0033, 0.5972], ["C", 0.6689, 0.1696, 0.5966], ["C", 0.8361, 0.504, 0.5961], ["C", 0.9955, 0.8321, 0.5969], ["C", 0.0031, 0.3375, 0.5969], ["Si", 0.1666, 0.6673, 0.554], ["Si", 0.3333, 0.9999, 0.5548], ["Si", 0.1659, 0.1666, 0.5546], ["Si", 0.3324, 0.4999, 0.5543], ["Si", 0.5007, 0.8351, 0.5541], ["Si", 0.4999, 0.3323, 0.5547], ["Si", 0.6654, 0.6671, 0.5538], ["Si", 0.8332, 0.0007, 0.5547], ["Si", 0.6669, 0.1669, 0.5545], ["Si", 0.834, 0.5006, 0.554], ["Si", 0.9993, 0.8332, 0.5546], ["Si", 0.0007, 0.3339, 0.5546], ["C", 0.1667, 0.5, 0.5403], ["C", 0.3333, 0.8333, 0.5403], ["C", 0.1667, 1.0, 0.5403], ["C", 0.3333, 0.3333, 0.5403], ["C", 0.5, 0.6667, 0.5403], ["C", 0.5, 0.1667, 0.5403], ["C", 0.6667, 0.5, 0.5403], ["C", 0.8333, 0.8333, 0.5403], ["C", 0.6667, 1.0, 0.5403], ["C", 0.8333, 0.3333, 0.5403], ["C", 0.0, 0.6667, 0.5403], ["C", 0.0, 0.1667, 0.5403], ["Si", 0.1667, 0.5, 0.4982], ["Si", 0.3333, 0.8333, 0.4982], ["Si", 0.1667, 1.0, 0.4982], ["Si", 0.3333, 0.3333, 0.4982], ["Si", 0.5, 0.6667, 0.4982], ["Si", 0.5, 0.1667, 0.4982], ["Si", 0.6667, 0.5, 0.4982], ["Si", 0.8333, 0.8333, 0.4982], ["Si", 0.6667, 1.0, 0.4982], ["Si", 0.8333, 0.3333, 0.4982], ["Si", 0.0, 0.6667, 0.4982], ["Si", 0.0, 0.1667, 0.4982], ["C", 0.1667, 0.6667, 0.4841], ["C", 0.3333, 0.0, 0.4841], ["C", 0.1667, 0.1667, 0.4841], ["C", 0.3333, 0.5, 0.4841], ["C", 0.5, 0.8333, 0.4841], ["C", 0.5, 0.3333, 0.4841], ["C", 0.6667, 0.6667, 0.4841], ["C", 0.8333, 0.0, 0.4841], ["C", 0.6667, 0.1667, 0.4841], ["C", 0.8333, 0.5, 0.4841], ["C", 0.0, 0.8333, 0.4841], ["C", 0.0, 0.3333, 0.4841], ["Si", 0.1667, 0.6667, 0.4421], ["Si", 0.3333, 0.0, 0.4421], ["Si", 0.1667, 0.1667, 0.4421], ["Si", 0.3333, 0.5, 0.4421], ["Si", 0.5, 0.8333, 0.4421], ["Si", 0.5, 0.3333, 0.4421], ["Si", 0.6667, 0.6667, 0.4421], ["Si", 0.8333, 0.0, 0.4421], ["Si", 0.6667, 0.1667, 0.4421], ["Si", 0.8333, 0.5, 0.4421], ["Si", 0.0, 0.8333, 0.4421], ["Si", 0.0, 0.3333, 0.4421], ["C", 1.0, 0.5, 0.4282], ["C", 0.1667, 0.8333, 0.4282], ["C", 0.0, 0.0, 0.4282], ["C", 0.1667, 0.3333, 0.4282], ["C", 0.3333, 0.6667, 0.4282], ["C", 0.3333, 0.1667, 0.4282], ["C", 0.5, 0.5, 0.4282], ["C", 0.6667, 0.8333, 0.4282], ["C", 0.5, 1.0, 0.4282], ["C", 0.6667, 0.3333, 0.4282], ["C", 0.8333, 0.6667, 0.4282], ["C", 0.8333, 0.1667, 0.4282], ["Si", 1.0, 0.5, 0.386], ["Si", 0.1667, 0.8333, 0.386], ["Si", 0.0, 0.0, 0.386], ["Si", 0.1667, 0.3333, 0.386], ["Si", 0.3333, 0.6667, 0.386], ["Si", 0.3333, 0.1667, 0.386], ["Si", 0.5, 0.5, 0.386], ["Si", 0.6667, 0.8333, 0.386], ["Si", 0.5, 1.0, 0.386], ["Si", 0.6667, 0.3333, 0.386], ["Si", 0.8333, 0.6667, 0.386], ["Si", 0.8333, 0.1667, 0.386], ["C", 0.1667, 0.6667, 0.372], ["C", 0.3333, 0.0, 0.372], ["C", 0.1667, 0.1667, 0.372], ["C", 0.3333, 0.5, 0.372], ["C", 0.5, 0.8333, 0.372], ["C", 0.5, 0.3333, 0.372], ["C", 0.6667, 0.6667, 0.372], ["C", 0.8333, 0.0, 0.372], ["C", 0.6667, 0.1667, 0.372], ["C", 0.8333, 0.5, 0.372], ["C", 0.0, 0.8333, 0.372], ["C", 0.0, 0.3333, 0.372], ["H", 0.1667, 0.6667, 0.3481], ["H", 0.3333, 0.0, 0.3481], ["H", 0.1667, 0.1667, 0.3481], ["H", 0.3333, 0.5, 0.3481], ["H", 0.5, 0.8333, 0.3481], ["H", 0.5, 0.3333, 0.3481], ["H", 0.6667, 0.6667, 0.3481], ["H", 0.8333, 0.0, 0.3481], ["H", 0.6667, 0.1667, 0.3481], ["H", 0.8333, 0.5, 0.3481], ["H", 0.0, 0.8333, 0.3481], ["H", 0.0, 0.3333, 0.3481], ["Si", 0.0028, 0.5046, 0.9994], ["Si", 0.1669, 0.8372, 0.001], ["Si", 0.0009, 0.9963, 0.9984], ["Si", 0.1672, 0.3318, 0.0001], ["Si", 0.3342, 0.6667, 0.0004], ["Si", 0.3407, 0.1698, 0.0009], ["Si", 0.501, 0.4997, 0.9998], ["Si", 0.6671, 0.8324, 0.9987], ["Si", 0.5026, 0.001, 0.9997], ["Si", 0.6744, 0.3325, 0.9996], ["Si", 0.8331, 0.6645, 0.9986], ["Si", 0.8399, 0.1703, 0.9997], ["C", 0.1696, 0.6701, 0.0139], ["C", 0.3367, 0.0013, 0.0142], ["C", 0.1683, 0.1651, 0.0133], ["C", 0.3338, 0.4997, 0.0134], ["C", 0.5014, 0.8333, 0.0136], ["C", 0.5062, 0.3359, 0.014], ["C", 0.6671, 0.6668, 0.0131], ["C", 0.8352, 0.9994, 0.0126], ["C", 0.6697, 0.1647, 0.0139], ["C", 0.836, 0.501, 0.0139], ["C", 0.9989, 0.8319, 0.014], ["C", 0.0036, 0.3369, 0.014], ["Si", 0.167, 0.6671, 0.0561], ["Si", 0.3341, 0.0003, 0.0563], ["Si", 0.1665, 0.1661, 0.0557], ["Si", 0.3333, 0.4999, 0.056], ["Si", 0.5004, 0.8335, 0.0559], ["Si", 0.5015, 0.3342, 0.056], ["Si", 0.6669, 0.6668, 0.0556], ["Si", 0.8336, 0.9996, 0.0554], ["Si", 0.6671, 0.1661, 0.0559], ["Si", 0.8337, 0.5003, 0.0558], ["Si", 0.9994, 0.833, 0.0559], ["Si", 0.0005, 0.334, 0.056], ["C", 0.1667, 0.5, 0.07], ["C", 0.3333, 0.8333, 0.07], ["C", 0.1667, 1.0, 0.07], ["C", 0.3333, 0.3333, 0.07], ["C", 0.5, 0.6667, 0.07], ["C", 0.5, 0.1667, 0.07], ["C", 0.6667, 0.5, 0.07], ["C", 0.8333, 0.8333, 0.07], ["C", 0.6667, 1.0, 0.07], ["C", 0.8333, 0.3333, 0.07], ["C", 0.0, 0.6667, 0.07], ["C", 0.0, 0.1667, 0.07], ["Si", 0.1667, 0.5, 0.1121], ["Si", 0.3333, 0.8333, 0.1121], ["Si", 0.1667, 1.0, 0.1121], ["Si", 0.3333, 0.3333, 0.1121], ["Si", 0.5, 0.6667, 0.1121], ["Si", 0.5, 0.1667, 0.1121], ["Si", 0.6667, 0.5, 0.1121], ["Si", 0.8333, 0.8333, 0.1121], ["Si", 0.6667, 1.0, 0.1121], ["Si", 0.8333, 0.3333, 0.1121], ["Si", 0.0, 0.6667, 0.1121], ["Si", 0.0, 0.1667, 0.1121], ["C", 0.1667, 0.6667, 0.1262], ["C", 0.3333, 0.0, 0.1262], ["C", 0.1667, 0.1667, 0.1262], ["C", 0.3333, 0.5, 0.1262], ["C", 0.5, 0.8333, 0.1262], ["C", 0.5, 0.3333, 0.1262], ["C", 0.6667, 0.6667, 0.1262], ["C", 0.8333, 0.0, 0.1262], ["C", 0.6667, 0.1667, 0.1262], ["C", 0.8333, 0.5, 0.1262], ["C", 0.0, 0.8333, 0.1262], ["C", 0.0, 0.3333, 0.1262], ["Si", 0.1667, 0.6667, 0.1682], ["Si", 0.3333, 0.0, 0.1682], ["Si", 0.1667, 0.1667, 0.1682], ["Si", 0.3333, 0.5, 0.1682], ["Si", 0.5, 0.8333, 0.1682], ["Si", 0.5, 0.3333, 0.1682], ["Si", 0.6667, 0.6667, 0.1682], ["Si", 0.8333, 0.0, 0.1682], ["Si", 0.6667, 0.1667, 0.1682], ["Si", 0.8333, 0.5, 0.1682], ["Si", 0.0, 0.8333, 0.1682], ["Si", 0.0, 0.3333, 0.1682], ["C", 1.0, 0.5, 0.1821], ["C", 0.1667, 0.8333, 0.1821], ["C", 0.0, 0.0, 0.1821], ["C", 0.1667, 0.3333, 0.1821], ["C", 0.3333, 0.6667, 0.1821], ["C", 0.3333, 0.1667, 0.1821], ["C", 0.5, 0.5, 0.1821], ["C", 0.6667, 0.8333, 0.1821], ["C", 0.5, 1.0, 0.1821], ["C", 0.6667, 0.3333, 0.1821], ["C", 0.8333, 0.6667, 0.1821], ["C", 0.8333, 0.1667, 0.1821], ["Si", 1.0, 0.5, 0.2243], ["Si", 0.1667, 0.8333, 0.2243], ["Si", 0.0, 0.0, 0.2243], ["Si", 0.1667, 0.3333, 0.2243], ["Si", 0.3333, 0.6667, 0.2243], ["Si", 0.3333, 0.1667, 0.2243], ["Si", 0.5, 0.5, 0.2243], ["Si", 0.6667, 0.8333, 0.2243], ["Si", 0.5, 1.0, 0.2243], ["Si", 0.6667, 0.3333, 0.2243], ["Si", 0.8333, 0.6667, 0.2243], ["Si", 0.8333, 0.1667, 0.2243], ["C", 0.1667, 0.6667, 0.2383], ["C", 0.3333, 0.0, 0.2383], ["C", 0.1667, 0.1667, 0.2383], ["C", 0.3333, 0.5, 0.2383], ["C", 0.5, 0.8333, 0.2383], ["C", 0.5, 0.3333, 0.2383], ["C", 0.6667, 0.6667, 0.2383], ["C", 0.8333, 0.0, 0.2383], ["C", 0.6667, 0.1667, 0.2383], ["C", 0.8333, 0.5, 0.2383], ["C", 0.0, 0.8333, 0.2383], ["C", 0.0, 0.3333, 0.2383], ["H", 0.1667, 0.6667, 0.2622], ["H", 0.3333, 0.0, 0.2622], ["H", 0.1667, 0.1667, 0.2622], ["H", 0.3333, 0.5, 0.2622], ["H", 0.5, 0.8333, 0.2622], ["H", 0.5, 0.3333, 0.2622], ["H", 0.6667, 0.6667, 0.2622], ["H", 0.8333, 0.0, 0.2622], ["H", 0.6667, 0.1667, 0.2622], ["H", 0.8333, 0.5, 0.2622], ["H", 0.0, 0.8333, 0.2622], ["H", 0.0, 0.3333, 0.2622], ["Dy", 0.0958, 0.72, 0.7429], ["O", 0.7907, 0.6528, 0.6454], ["O", 0.2632, 0.4402, 0.8155], ["Dy", 0.8326, 0.3056, 0.8623], ["O", 0.8917, 0.2044, 0.9034], ["Dy", 0.5926, 0.3059, 0.8093], ["O", 0.0772, 0.9998, 0.9013], ["O", 0.171, 0.8479, 0.9641], ["O", 0.3299, 0.9402, 0.8518], ["O", 0.6058, 0.7053, 0.7583], ["O", 0.3741, 0.2237, 0.9044], ["O", 0.7501, 0.0709, 0.852], ["Hf", 0.6957, 0.585, 0.8665], ["O", 0.3284, 0.906, 0.7547], ["Dy", 0.9628, 0.7861, 0.6758], ["O", 0.9482, 0.1164, 0.7129], ["O", 0.6744, 0.3916, 0.8578], ["O", 0.5558, 0.8588, 0.8132], ["O", 0.3094, 0.6832, 0.8464], ["O", 0.5025, 0.6064, 0.8576], ["O", 0.6117, 0.3648, 0.7633], ["Dy", 0.3297, 0.9358, 0.6836], ["O", 0.7012, 0.3496, 0.6472], ["O", 0.3354, 0.6709, 0.9626], ["O", 0.3049, 0.6621, 0.7789], ["O", 0.164, 0.3239, 0.9631], ["Dy", 0.1906, 0.1623, 0.9357], ["Dy", 0.1223, 0.1392, 0.6811], ["Dy", 0.3529, 0.8776, 0.8034], ["O", 0.3456, 0.6952, 0.6442], ["Dy", 0.5445, 0.1267, 0.7421], ["O", 0.4896, 0.4901, 0.6457], ["Dy", 0.5099, 0.6518, 0.9277], ["O", 0.8413, 0.1893, 0.6476], ["O", 0.2694, 0.4939, 0.9071], ["Dy", 0.1296, 0.7235, 0.8615], ["O", 0.3107, 0.1552, 0.6479], ["Dy", 0.711, 0.0256, 0.6791], ["O", 0.0818, 0.731, 0.8085], ["Dy", 0.9781, 0.7893, 0.9279], ["O", 0.0576, 0.4769, 0.8589], ["O", 0.5132, 0.0173, 0.6485], ["Dy", 0.8347, 0.9241, 0.7447], ["O", 0.16, 0.7551, 0.9097], ["Dy", 0.54, 0.8488, 0.8632], ["O", 0.0249, 0.3926, 0.7001], ["Dy", 0.7475, 0.0808, 0.8024], ["Dy", 0.0819, 0.4865, 0.799], ["O", 0.0077, 0.9886, 0.9617], ["O", 0.0534, 0.9711, 0.8368], ["O", 0.4301, 0.6149, 0.6993], ["O", 0.4966, 0.9922, 0.9624], ["Dy", 0.2748, 0.1037, 0.8643], ["Dy", 0.926, 0.0351, 0.8741], ["O", 0.7463, 0.2525, 0.7085], ["Dy", 0.705, 0.0181, 0.9326], ["O", 0.9884, 0.99, 0.6479], ["O", 0.683, 0.3233, 0.9638], ["Dy", 0.4247, 0.7517, 0.7359], ["Dy", 0.149, 0.2014, 0.8097], ["O", 0.3563, 0.1792, 0.9646], ["O", 0.3589, 0.22, 0.8204], ["O", 0.8333, 0.6649, 0.9627], ["O", 0.1728, 0.3328, 0.6489], ["O", 0.5289, 0.9473, 0.709], ["O", 0.4773, 0.8548, 0.9108], ["O", 0.6257, 0.5507, 0.9083], ["Hf", 0.3189, 0.822, 0.9395], ["O", 0.0347, 0.2737, 0.7761], ["O", 0.424, 0.1515, 0.7056], ["O", 0.4932, 0.4965, 0.963], ["O", 0.5469, 0.0982, 0.7938], ["O", 0.7493, 0.0864, 0.7532], ["O", 0.771, 0.8029, 0.7011], ["Hf", 0.9334, 0.8091, 0.8068], ["O", 0.9031, 0.9784, 0.7924], ["Hf", 0.6019, 0.6544, 0.6756], ["O", 0.135, 0.2457, 0.8583], ["Dy", 0.709, 0.5677, 0.7412], ["O", 0.0147, 0.5131, 0.6467], ["O", 0.9047, 0.6943, 0.8772], ["Dy", 0.2221, 0.541, 0.6761], ["O", 0.6582, 0.8349, 0.6471], ["O", 0.9882, 0.486, 0.7557], ["O", 0.9065, 0.5934, 0.7048], ["Dy", 0.5094, 0.3067, 0.6717], ["Dy", 0.5463, 0.3549, 0.9356], ["O", 0.6121, 0.497, 0.6986], ["Hf", 0.8683, 0.4177, 0.6806], ["O", 0.2314, 0.7142, 0.7068], ["Dy", 0.4832, 0.636, 0.8035], ["O", 0.1556, 0.8294, 0.6472], ["O", 0.8541, 0.1812, 0.9634], ["O", 0.0133, 0.5153, 0.9633], ["O", 0.7367, 0.6602, 0.8208], ["O", 0.8297, 0.316, 0.8144], ["Dy", 0.047, 0.3868, 0.9334], ["O", 0.1256, 0.9515, 0.7023], ["Hf", 0.93, 0.2794, 0.7383], ["Hf", 0.2577, 0.4789, 0.862], ["O", 0.9167, 0.7656, 0.7608], ["O", 0.722, 0.866, 0.896], ["O", 0.6567, 0.8306, 0.9617]]}, "structure_after_r2scan": {"lattice_angstrom": [[9.228, 5.328, 0.0], [-9.228, 5.328, 0.0], [0.0, 0.0, 44.902]], "sites_fractional": [["Si", 0.0042, 0.5046, 0.6098], ["Si", 0.163, 0.8313, 0.6108], ["Si", 0.9947, 0.997, 0.6111], ["Si", 0.1664, 0.3333, 0.612], ["Si", 0.3356, 0.6749, 0.609], ["Si", 0.3248, 0.1608, 0.6111], ["Si", 0.4946, 0.4981, 0.6093], ["Si", 0.6628, 0.8347, 0.61], ["Si", 0.502, 0.004, 0.6117], ["Si", 0.6747, 0.3363, 0.61], ["Si", 0.822, 0.6629, 0.6097], ["Si", 0.8358, 0.1731, 0.6113], ["C", 0.1666, 0.6693, 0.5956], ["C", 0.3319, 0.9991, 0.5974], ["C", 0.1627, 0.1654, 0.5971], ["C", 0.3304, 0.5008, 0.5966], ["C", 0.5018, 0.8395, 0.5957], ["C", 0.4995, 0.3305, 0.5981], ["C", 0.6601, 0.6667, 0.5956], ["C", 0.8318, 0.0022, 0.5975], ["C", 0.668, 0.1686, 0.5965], ["C", 0.8354, 0.5032, 0.5962], ["C", 0.9949, 0.8311, 0.5971], ["C", 0.0021, 0.3362, 0.5969], ["Si", 0.1664, 0.667, 0.554], ["Si", 0.3331, 0.9994, 0.5548], ["Si", 0.1655, 0.1661, 0.5546], ["Si", 0.3322, 0.4998, 0.5544], ["Si", 0.5006, 0.8348, 0.5541], ["Si", 0.4998, 0.3319, 0.5547], ["Si", 0.6651, 0.6668, 0.5539], ["Si", 0.8329, 0.0004, 0.5547], ["Si", 0.6668, 0.1665, 0.5545], ["Si", 0.834, 0.5005, 0.5541], ["Si", 0.9989, 0.8326, 0.5546], ["Si", 0.0006, 0.3336, 0.5546], ["C", 0.1667, 0.5, 0.5403], ["C", 0.3333, 0.8333, 0.5403], ["C", 0.1667, 1.0, 0.5403], ["C", 0.3333, 0.3333, 0.5403], ["C", 0.5, 0.6667, 0.5403], ["C", 0.5, 0.1667, 0.5403], ["C", 0.6667, 0.5, 0.5403], ["C", 0.8333, 0.8333, 0.5403], ["C", 0.6667, 1.0, 0.5403], ["C", 0.8333, 0.3333, 0.5403], ["C", 0.0, 0.6667, 0.5403], ["C", 0.0, 0.1667, 0.5403], ["Si", 0.1667, 0.5, 0.4982], ["Si", 0.3333, 0.8333, 0.4982], ["Si", 0.1667, 1.0, 0.4982], ["Si", 0.3333, 0.3333, 0.4982], ["Si", 0.5, 0.6667, 0.4982], ["Si", 0.5, 0.1667, 0.4982], ["Si", 0.6667, 0.5, 0.4982], ["Si", 0.8333, 0.8333, 0.4982], ["Si", 0.6667, 1.0, 0.4982], ["Si", 0.8333, 0.3333, 0.4982], ["Si", 0.0, 0.6667, 0.4982], ["Si", 0.0, 0.1667, 0.4982], ["C", 0.1667, 0.6667, 0.4841], ["C", 0.3333, 0.0, 0.4841], ["C", 0.1667, 0.1667, 0.4841], ["C", 0.3333, 0.5, 0.4841], ["C", 0.5, 0.8333, 0.4841], ["C", 0.5, 0.3333, 0.4841], ["C", 0.6667, 0.6667, 0.4841], ["C", 0.8333, 0.0, 0.4841], ["C", 0.6667, 0.1667, 0.4841], ["C", 0.8333, 0.5, 0.4841], ["C", 0.0, 0.8333, 0.4841], ["C", 0.0, 0.3333, 0.4841], ["Si", 0.1667, 0.6667, 0.4421], ["Si", 0.3333, 0.0, 0.4421], ["Si", 0.1667, 0.1667, 0.4421], ["Si", 0.3333, 0.5, 0.4421], ["Si", 0.5, 0.8333, 0.4421], ["Si", 0.5, 0.3333, 0.4421], ["Si", 0.6667, 0.6667, 0.4421], ["Si", 0.8333, 0.0, 0.4421], ["Si", 0.6667, 0.1667, 0.4421], ["Si", 0.8333, 0.5, 0.4421], ["Si", 0.0, 0.8333, 0.4421], ["Si", 0.0, 0.3333, 0.4421], ["C", 1.0, 0.5, 0.4282], ["C", 0.1667, 0.8333, 0.4282], ["C", 0.0, 0.0, 0.4282], ["C", 0.1667, 0.3333, 0.4282], ["C", 0.3333, 0.6667, 0.4282], ["C", 0.3333, 0.1667, 0.4282], ["C", 0.5, 0.5, 0.4282], ["C", 0.6667, 0.8333, 0.4282], ["C", 0.5, 1.0, 0.4282], ["C", 0.6667, 0.3333, 0.4282], ["C", 0.8333, 0.6667, 0.4282], ["C", 0.8333, 0.1667, 0.4282], ["Si", 1.0, 0.5, 0.386], ["Si", 0.1667, 0.8333, 0.386], ["Si", 0.0, 0.0, 0.386], ["Si", 0.1667, 0.3333, 0.386], ["Si", 0.3333, 0.6667, 0.386], ["Si", 0.3333, 0.1667, 0.386], ["Si", 0.5, 0.5, 0.386], ["Si", 0.6667, 0.8333, 0.386], ["Si", 0.5, 1.0, 0.386], ["Si", 0.6667, 0.3333, 0.386], ["Si", 0.8333, 0.6667, 0.386], ["Si", 0.8333, 0.1667, 0.386], ["C", 0.1667, 0.6667, 0.372], ["C", 0.3333, 0.0, 0.372], ["C", 0.1667, 0.1667, 0.372], ["C", 0.3333, 0.5, 0.372], ["C", 0.5, 0.8333, 0.372], ["C", 0.5, 0.3333, 0.372], ["C", 0.6667, 0.6667, 0.372], ["C", 0.8333, 0.0, 0.372], ["C", 0.6667, 0.1667, 0.372], ["C", 0.8333, 0.5, 0.372], ["C", 0.0, 0.8333, 0.372], ["C", 0.0, 0.3333, 0.372], ["H", 0.1667, 0.6667, 0.3481], ["H", 0.3333, 0.0, 0.3481], ["H", 0.1667, 0.1667, 0.3481], ["H", 0.3333, 0.5, 0.3481], ["H", 0.5, 0.8333, 0.3481], ["H", 0.5, 0.3333, 0.3481], ["H", 0.6667, 0.6667, 0.3481], ["H", 0.8333, 0.0, 0.3481], ["H", 0.6667, 0.1667, 0.3481], ["H", 0.8333, 0.5, 0.3481], ["H", 0.0, 0.8333, 0.3481], ["H", 0.0, 0.3333, 0.3481], ["Si", 0.0014, 0.5035, 0.9995], ["Si", 0.1663, 0.836, 0.0012], ["Si", 0.0004, 0.9952, 0.9985], ["Si", 0.1661, 0.3311, 0.0004], ["Si", 0.3335, 0.6654, 0.0007], ["Si", 0.339, 0.1689, 0.0009], ["Si", 0.5001, 0.4991, 0.0001], ["Si", 0.6663, 0.8314, 0.9991], ["Si", 0.5016, 0.0002, 0.9998], ["Si", 0.6736, 0.3316, 0.9994], ["Si", 0.8323, 0.6638, 0.9987], ["Si", 0.8386, 0.1693, 0.9997], ["C", 0.1689, 0.6691, 0.0139], ["C", 0.3359, 0.001, 0.0141], ["C", 0.1676, 0.1647, 0.0134], ["C", 0.3331, 0.4988, 0.0136], ["C", 0.5007, 0.8326, 0.0136], ["C", 0.5053, 0.3353, 0.0139], ["C", 0.6666, 0.6663, 0.0133], ["C", 0.835, 0.9989, 0.0126], ["C", 0.669, 0.164, 0.0137], ["C", 0.835, 0.5001, 0.0138], ["C", 0.9986, 0.8311, 0.014], ["C", 0.0026, 0.3359, 0.0139], ["Si", 0.1667, 0.6669, 0.056], ["Si", 0.3339, 0.0001, 0.0561], ["Si", 0.1662, 0.1657, 0.0557], ["Si", 0.333, 0.4997, 0.056], ["Si", 0.5001, 0.8332, 0.0558], ["Si", 0.5014, 0.334, 0.0559], ["Si", 0.6667, 0.6665, 0.0556], ["Si", 0.8335, 0.9993, 0.0554], ["Si", 0.6669, 0.1658, 0.0558], ["Si", 0.8334, 0.4999, 0.0557], ["Si", 0.9992, 0.8326, 0.0559], ["Si", 0.0001, 0.3337, 0.0559], ["C", 0.1667, 0.5, 0.07], ["C", 0.3333, 0.8333, 0.07], ["C", 0.1667, 1.0, 0.07], ["C", 0.3333, 0.3333, 0.07], ["C", 0.5, 0.6667, 0.07], ["C", 0.5, 0.1667, 0.07], ["C", 0.6667, 0.5, 0.07], ["C", 0.8333, 0.8333, 0.07], ["C", 0.6667, 1.0, 0.07], ["C", 0.8333, 0.3333, 0.07], ["C", 0.0, 0.6667, 0.07], ["C", 0.0, 0.1667, 0.07], ["Si", 0.1667, 0.5, 0.1121], ["Si", 0.3333, 0.8333, 0.1121], ["Si", 0.1667, 1.0, 0.1121], ["Si", 0.3333, 0.3333, 0.1121], ["Si", 0.5, 0.6667, 0.1121], ["Si", 0.5, 0.1667, 0.1121], ["Si", 0.6667, 0.5, 0.1121], ["Si", 0.8333, 0.8333, 0.1121], ["Si", 0.6667, 1.0, 0.1121], ["Si", 0.8333, 0.3333, 0.1121], ["Si", 0.0, 0.6667, 0.1121], ["Si", 0.0, 0.1667, 0.1121], ["C", 0.1667, 0.6667, 0.1262], ["C", 0.3333, 0.0, 0.1262], ["C", 0.1667, 0.1667, 0.1262], ["C", 0.3333, 0.5, 0.1262], ["C", 0.5, 0.8333, 0.1262], ["C", 0.5, 0.3333, 0.1262], ["C", 0.6667, 0.6667, 0.1262], ["C", 0.8333, 0.0, 0.1262], ["C", 0.6667, 0.1667, 0.1262], ["C", 0.8333, 0.5, 0.1262], ["C", 0.0, 0.8333, 0.1262], ["C", 0.0, 0.3333, 0.1262], ["Si", 0.1667, 0.6667, 0.1682], ["Si", 0.3333, 0.0, 0.1682], ["Si", 0.1667, 0.1667, 0.1682], ["Si", 0.3333, 0.5, 0.1682], ["Si", 0.5, 0.8333, 0.1682], ["Si", 0.5, 0.3333, 0.1682], ["Si", 0.6667, 0.6667, 0.1682], ["Si", 0.8333, 0.0, 0.1682], ["Si", 0.6667, 0.1667, 0.1682], ["Si", 0.8333, 0.5, 0.1682], ["Si", 0.0, 0.8333, 0.1682], ["Si", 0.0, 0.3333, 0.1682], ["C", 1.0, 0.5, 0.1821], ["C", 0.1667, 0.8333, 0.1821], ["C", 0.0, 0.0, 0.1821], ["C", 0.1667, 0.3333, 0.1821], ["C", 0.3333, 0.6667, 0.1821], ["C", 0.3333, 0.1667, 0.1821], ["C", 0.5, 0.5, 0.1821], ["C", 0.6667, 0.8333, 0.1821], ["C", 0.5, 1.0, 0.1821], ["C", 0.6667, 0.3333, 0.1821], ["C", 0.8333, 0.6667, 0.1821], ["C", 0.8333, 0.1667, 0.1821], ["Si", 1.0, 0.5, 0.2243], ["Si", 0.1667, 0.8333, 0.2243], ["Si", 0.0, 0.0, 0.2243], ["Si", 0.1667, 0.3333, 0.2243], ["Si", 0.3333, 0.6667, 0.2243], ["Si", 0.3333, 0.1667, 0.2243], ["Si", 0.5, 0.5, 0.2243], ["Si", 0.6667, 0.8333, 0.2243], ["Si", 0.5, 1.0, 0.2243], ["Si", 0.6667, 0.3333, 0.2243], ["Si", 0.8333, 0.6667, 0.2243], ["Si", 0.8333, 0.1667, 0.2243], ["C", 0.1667, 0.6667, 0.2383], ["C", 0.3333, 0.0, 0.2383], ["C", 0.1667, 0.1667, 0.2383], ["C", 0.3333, 0.5, 0.2383], ["C", 0.5, 0.8333, 0.2383], ["C", 0.5, 0.3333, 0.2383], ["C", 0.6667, 0.6667, 0.2383], ["C", 0.8333, 0.0, 0.2383], ["C", 0.6667, 0.1667, 0.2383], ["C", 0.8333, 0.5, 0.2383], ["C", 0.0, 0.8333, 0.2383], ["C", 0.0, 0.3333, 0.2383], ["H", 0.1667, 0.6667, 0.2622], ["H", 0.3333, 0.0, 0.2622], ["H", 0.1667, 0.1667, 0.2622], ["H", 0.3333, 0.5, 0.2622], ["H", 0.5, 0.8333, 0.2622], ["H", 0.5, 0.3333, 0.2622], ["H", 0.6667, 0.6667, 0.2622], ["H", 0.8333, 0.0, 0.2622], ["H", 0.6667, 0.1667, 0.2622], ["H", 0.8333, 0.5, 0.2622], ["H", 0.0, 0.8333, 0.2622], ["H", 0.0, 0.3333, 0.2622], ["Dy", 0.0938, 0.7172, 0.7429], ["O", 0.7886, 0.6505, 0.6456], ["O", 0.2612, 0.4359, 0.8155], ["Dy", 0.8303, 0.3011, 0.8623], ["O", 0.8903, 0.1997, 0.9033], ["Dy", 0.5905, 0.3002, 0.8094], ["O", 0.0761, 0.9986, 0.9014], ["O", 0.1704, 0.8452, 0.9641], ["O", 0.3255, 0.9357, 0.8521], ["O", 0.6043, 0.7016, 0.7582], ["O", 0.3714, 0.2188, 0.9045], ["O", 0.7461, 0.0657, 0.8521], ["Hf", 0.6945, 0.58, 0.8666], ["O", 0.327, 0.9019, 0.755], ["Dy", 0.9631, 0.7822, 0.6756], ["O", 0.9497, 0.1136, 0.7135], ["O", 0.6737, 0.3869, 0.8582], ["O", 0.5528, 0.8544, 0.8131], ["O", 0.3077, 0.6808, 0.8465], ["O", 0.5018, 0.605, 0.857], ["O", 0.6093, 0.3603, 0.7635], ["Dy", 0.3286, 0.9324, 0.6831], ["O", 0.7004, 0.3477, 0.6472], ["O", 0.3341, 0.6683, 0.9627], ["O", 0.302, 0.6573, 0.7791], ["O", 0.1622, 0.3237, 0.9633], ["Dy", 0.1882, 0.1635, 0.9357], ["Dy", 0.1218, 0.1351, 0.6808], ["Dy", 0.3504, 0.8726, 0.8038], ["O", 0.3432, 0.696, 0.6444], ["Dy", 0.5416, 0.1218, 0.7421], ["O", 0.4878, 0.4892, 0.6461], ["Dy", 0.51, 0.6511, 0.9283], ["O", 0.8398, 0.1884, 0.6478], ["O", 0.268, 0.4885, 0.9069], ["Dy", 0.1265, 0.72, 0.8618], ["O", 0.3096, 0.1525, 0.6481], ["Dy", 0.7065, 0.0227, 0.6784], ["O", 0.0806, 0.7294, 0.8084], ["Dy", 0.9805, 0.7893, 0.9288], ["O", 0.0546, 0.4738, 0.8584], ["O", 0.5136, 0.0166, 0.6485], ["Dy", 0.8312, 0.9197, 0.7446], ["O", 0.1578, 0.7498, 0.9099], ["Dy", 0.5386, 0.8441, 0.8635], ["O", 0.0248, 0.3905, 0.7004], ["Dy", 0.7444, 0.0754, 0.8023], ["Dy", 0.0786, 0.4813, 0.7989], ["O", 0.009, 0.9876, 0.9618], ["O", 0.0502, 0.9673, 0.8372], ["O", 0.4303, 0.6138, 0.6993], ["O", 0.4953, 0.9888, 0.9623], ["Dy", 0.2704, 0.0992, 0.8644], ["Dy", 0.9229, 0.0311, 0.8743], ["O", 0.7443, 0.2478, 0.7083], ["Dy", 0.7013, 0.0137, 0.9331], ["O", 0.9872, 0.9866, 0.6482], ["O", 0.6808, 0.3221, 0.9635], ["Dy", 0.4211, 0.7481, 0.7358], ["Dy", 0.1474, 0.1972, 0.8097], ["O", 0.3527, 0.179, 0.9645], ["O", 0.3573, 0.2152, 0.8206], ["O", 0.8309, 0.6639, 0.9627], ["O", 0.1712, 0.3304, 0.649], ["O", 0.5259, 0.9443, 0.7092], ["O", 0.4745, 0.8499, 0.9109], ["O", 0.6211, 0.547, 0.9079], ["Hf", 0.3172, 0.8182, 0.9399], ["O", 0.0341, 0.2719, 0.7758], ["O", 0.4228, 0.1481, 0.7054], ["O", 0.4921, 0.4962, 0.9632], ["O", 0.5443, 0.0933, 0.794], ["O", 0.7463, 0.0824, 0.7531], ["O", 0.7724, 0.7988, 0.7012], ["Hf", 0.9317, 0.806, 0.8067], ["O", 0.9004, 0.9747, 0.7924], ["Hf", 0.6028, 0.6523, 0.6757], ["O", 0.1308, 0.2419, 0.8578], ["Dy", 0.709, 0.5639, 0.7412], ["O", 0.0143, 0.512, 0.6468], ["O", 0.9021, 0.6905, 0.878], ["Dy", 0.2225, 0.5382, 0.6757], ["O", 0.6568, 0.8327, 0.6473], ["O", 0.9841, 0.4822, 0.7559], ["O", 0.9045, 0.5887, 0.7049], ["Dy", 0.5088, 0.3041, 0.6714], ["Dy", 0.5423, 0.3539, 0.936], ["O", 0.608, 0.4927, 0.699], ["Hf", 0.8684, 0.4132, 0.6804], ["O", 0.2295, 0.7107, 0.7067], ["Dy", 0.4796, 0.632, 0.8032], ["O", 0.1547, 0.8279, 0.6472], ["O", 0.8524, 0.1785, 0.9632], ["O", 0.0114, 0.514, 0.9633], ["O", 0.7367, 0.6564, 0.8211], ["O", 0.8275, 0.3104, 0.8145], ["Dy", 0.0433, 0.3829, 0.9338], ["O", 0.1259, 0.9479, 0.7027], ["Hf", 0.9271, 0.2743, 0.738], ["Hf", 0.255, 0.4761, 0.8618], ["O", 0.9146, 0.7626, 0.7609], ["O", 0.7192, 0.8625, 0.8965], ["O", 0.6562, 0.8297, 0.9619]]}, "definitions": "The barrier for holes is the channel's valence edge less the insulator's, and that for electrons is the insulator's conduction edge less the channel's. By our own rule, the glass's valence edge passes over one filled level for every 20 anions, which in oxides usually puts it 0.2 to 0.7 eV under the highest, and with nitrogen can put it further. Its conduction edge passes over up to as many empty levels that are spread over fewer than ten atoms.", "notes_on_the_results": {"caveats": ["Half or more of this design's stacks partly crystallised, so its mean barriers aren't those of a wholly amorphous insulator."]}, "run_times": ["r²SCAN and HSE06 on the channel's crystal in our DFT code (8 atoms): 8 s on 16 vCPUs (Intel Xeon).", "melt, quench and vibrations of the glass with PET-MAD, 6 runs (104 atoms): 1,430 to 1,929 s each on 4 vCPUs (AMD EPYC).", "r²SCAN relaxation of the glass in our DFT code, 6 runs (104 atoms): 166 to 786 s each on 16 vCPUs (AMD EPYC, Intel Xeon).", "levels of the glass in our DFT code, once with HSE06 and twice with dielectric-dependent PBE0, 6 runs (104 atoms): 301 to 602 s each on 16 vCPUs (AMD EPYC, Intel Xeon).", "melt and quench of the insulator on the channel with PET-MAD, 10 runs (271 atoms): 616 to 1,399 s each on 16 vCPUs (AMD EPYC, Intel Xeon).", "r²SCAN relaxation of the stack in our DFT code, 10 runs (367 atoms): 161 to 451 s each on 16 vCPUs (AMD EPYC)."]}